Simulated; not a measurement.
{"formula": "MnWO4", "space_group": "P2/c", "property": "the elastic constants, and the bulk, shear and Young's moduli", "method": {"name": "small strains, starting from the crystal as relaxed in rev-vdW-DF2", "program": "VASP 6.6.1", "run_in": "rev-vdW-DF2", "as_run": ["VASP strained the relaxed crystal, in rev-vdW-DF2."], "in_general": "The cell is strained slightly along each independent direction, its atoms are relaxed, and the elastic constants are read from the stresses, in the ground state's own method and magnetic order. The moduli are Hill's means for a dense polycrystal at 0 K. They say how a perfect crystal gives at first, and nothing of when it yields or breaks. Our DFT code, VASP or ABINIT gives the forces and stresses, and our own scripts fit the constants to them. Outside our DFT code they also relax the atoms, and they correct VASP's stress for its cutoff."}, "notes": ["VASP strained the relaxed crystal, in rev-vdW-DF2."], "structure": {"cell": {"a": 4.736, "b": 5.738, "c": 4.995, "beta": 91.03}, "sites": [["Mn", "2e", 0, 0.1762, 0.25], ["W", "2f", 0.5, 0.6781, 0.25], ["O", "4g", 0.2426, 0.124, 0.5994], ["O", "4g", 0.2833, 0.3937, 0.0624]], "relaxed_in": "rev-vdW-DF2", "starting_structure": "a measured one from the Crystallography Open Database"}, "values": {"bulk_modulus_in_GPa": 132, "shear_modulus_in_GPa": 59, "Young's_modulus_in_GPa": 154}, "notes_on_the_results": {"notes": ["Elastic constants in GPa (atoms relaxed under strains of about 1%, x along a and y in the plane of a and b): C₁₁ = 189, C₁₂ = 88.0, C₁₃ = 102, C₂₂ = 183, C₂₃ = 94.8, C₃₃ = 268, C₄₄ = 68.4, C₅₅ = 72.3, C₆₆ = 44.2, C₁₅ = 8.7, C₂₅ = −4.0, C₃₅ = 15.0, C₄₆ = −8.6.", "A polycrystal, by Hill's mean: bulk modulus 132 GPa, shear modulus 58.8 GPa, Young's modulus 154 GPa, Poisson's ratio 0.31."]}, "run_times": {"this_calculation": ["The learned potential PET-OMat, finite-difference Hessian to precondition DFT's relaxation, 9 runs (24 atoms): 9 to 10 s each on 4 vCPUs (AMD EPYC), summing to 85 s.", "VASP, rev-vdW-DF2 relaxation in a fixed cell for the elastic constants, 9 runs (24 atoms, 72 k-points, spin-polarised): from 9.8 min (2 steps) to 25 min (5 steps) on 32 vCPUs, summing to 2.7 h.", "Together these used 88 vCPU-hours."]}}